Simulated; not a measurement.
{"formula": "Ta2Mn3Fe", "space_group": "R-3m", "property": "a calculation that gave no result", "of": {"calculation": "magnetocrystalline anisotropy", "settings": {"functional": "r2SCAN", "self-consistent": false}}, "method": {"name": "magnetocrystalline anisotropy, for the crystal as relaxed in r²SCAN", "program": "dft"}, "notes": ["The remaining notes are on the crystal's structure and ground state.", "r²SCAN puts the magnetic metals Cr, Fe and Co too low in energy beside many of their compounds, so one that has been made can seem unstable, most of all where that element is among its competing phases.", "r²SCAN can give a metal moments that are too large, or that the real one lacks, and can choose the wrong order."], "caution": "The crystal's structure or ground state is in some doubt; see the notes after the results.", "structure": {"cell": {"a": 4.875, "c": 11.889}, "sites": [["Ta", "6c", 0, 0, 0.3749], ["Mn", "9d", 0.5, 0, 0.5], ["Fe", "3a", 0, 0, 0]], "relaxed_in": "r²SCAN", "starting_structure": "a calculated one from the Alexandria database"}, "ground_state": {"method": "r²SCAN", "program": "dft", "energy_above_hull_meV_per_atom": 30, "magnetic_order": "antiferromagnetic", "kind_of_order_is_decided_in_this_method": false}, "notes_on_the_results": {"notes": ["The anisotropy is not settled, since the spins' response to spin–orbit coupling comes out unstable. An unstable response may be the method's fault, or the calculated collinear order may be no minimum.", "The remaining notes are on the crystal's structure and ground state.", "Another structure of this formula, one built by analogy with a form of Nb₂Mn₃Fe, in space group P6_3/mmc, lies 17 meV per atom below the crystal.", "The magnetic order is undecided, since the lowest states are too close to rank with confidence.", "In its magnetic order, a distortion strains the crystal by up to 1.3% and shifts atoms by up to 0.05 Å, which is averaged out in the structure that is given."]}, "run_times": {"this_calculation": ["r²SCAN single point with force-theorem magnetic anisotropy, stopped by an error, 3 runs (12 atoms, 256 k-points, spin-polarised): 76 s to 2.6 min each on 16 vCPUs, summing to 5.9 min."]}}